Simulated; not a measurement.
{"formula": "InAl3P4", "space_group": "P-43m", "property": "a dopant's or impurity's charge states, levels and formation energy", "of": {"defect": "F on P's site"}, "series": ["Guests on P's site in InAl3P4 (P-43m)", "F on P's site in different crystals"], "results": {"r²SCAN": {"method": {"name": "r²SCAN supercell at one k-point, searched from several starting structures in PBEsol, corrected for its size, and set against HSE06's band edges, with the energies of the states that are stable or nearly so from a larger supercell of 96 atoms", "program": "VASP 6.6.1 for the supercells and the alignment of the band edges, and our DFT code for the host's permittivities, gap in HSE06 and competing phases, with our own scripts for the search, the relaxations and the size correction", "known_error": "As it's run here, against 16 measured levels of s and p elements on a site (12 in Si or Ge), this method was 0.09 eV off on average, or 7% of the gap (34% at worst), where guessing mid-gap is 31% off. That passed our mark. It gave no value for 2 more. The tests of the method as it's run here weren't blind: the calculation, and our rules for which values count, were refined after results on those cases had been seen, though nothing was fitted to them. Formation energies were checked only for 8 interstitial 3d metals in Si, and were 0.43 eV (16%) from measured ones on average, and mostly too low.", "formation_energies": "They are VASP's, all raised by 0.02 eV, which is our DFT code's difference from it on single points at a charge of 0, each with its own elements. That is because VASP's PAW files here are lighter."}, "values": {"host_band_gap_in_HSE06_eV": 2.4, "stable_charges": [2, 0], "further_charges_may_be_stable": true, "transition_levels": [{"charges": "+2/0", "above_valence_band_eV": 0.9, "below_conduction_band_eV": 1.51}], "formation_energy_with_fermi_level_at_valence_band_top_eV": {"+2": 0.86, "+1": 1.88, "0": 2.65}, "formation_energy_with_fermi_level_in_mid_gap_eV": 2.65, "growth_for_these_energies": {"favours_the_defect": "most", "chemical_potentials_from_elements_at_0_K_eV": {"F": -4.92, "P": -0.76}, "in_equilibrium_with": ["the phases into which the crystal would decompose, in its place", "elemental In", "solid InP from the Materials Project", "solid AlP from the Materials Project", "solid AlF₃ from the Materials Project"]}, "capture_of_a_carrier": {"charge_before": 2, "captures": "electron", "zero_phonon_line_eV": 1.37, "relaxation_energy_eV": 0.49, "mean_phonon_energy_meV": 18, "huang_rhys_factor": 26.7, "classical_barrier_to_nonradiative_capture_eV": 0.4, "emission_peak_if_radiative_eV": 0.88, "emission_width_at_300_K_eV": 0.38}}, "bader_charges": {"method": "Bader's partition of r²SCAN's density in our DFT code, on VASP's structures and spins, in units of e. They are usually much smaller than formal charges.", "by_the_cell's_charge": {"+2": {"guest": -0.97, "atom_that_it_replaces": -1.89, "nearest_neighbours": [{"element": "Al", "count": 2, "mean_charge": 2.28, "in_the_perfect_crystal": 2.2}]}, "0": {"guest": -1.0, "atom_that_it_replaces": -1.89, "nearest_neighbours": [{"element": "Al", "count": 2, "mean_charge": 2.27, "in_the_perfect_crystal": 2.2}]}}}, "second_code": {"method": "Our DFT code repeated the stable states in r²SCAN as single points on VASP's structures and spins, with its own PAW files and its own energies of the elements. It then searched each for a lower electronic state, with the spin free and the atoms held. The structures, the band edges, any change in a larger supercell and any hydrogen-like estimate are taken from the first calculation, so those aren't checked.", "levels_above_valence_band": {"(+2/0)": {"VASP_eV": 0.9, "dft_eV": 0.89, "difference_as_percent_of_the_gap": -0.1}}, "formation_energy_from_the_elements_in_mid_gap": {"VASP_eV": -1.54, "dft_eV": -1.52, "difference_as_percent": 1.4}, "search_by_charge": {"+2": "It found no state more than 0.05 eV lower.", "0": "It found no state more than 0.05 eV lower."}}, "g0w0": {"method": "Our DFT code ran G₀W₀ from r²SCAN, without spin–orbit coupling, on the host's own cell, with a k-mesh of 3×3×3, and on the defect's closed shells, with the supercell's 48 sites and one k-point. A closed shell's quasiparticle gives the level with the atoms held, and our own code corrects that for the cell's size, taking its charge as a point. VASP's energy of the relaxation that follows is added where an electron leaves, and subtracted where one arrives. A level that takes several electrons at once is the mean of its steps. These levels weren't converged in the cell's size or checked against measurements, and a d or f level can depend strongly on the functional from which G₀W₀ starts.", "host's_gap_eV": 2.68, "levels": {"(+2/0)": {"r²SCAN's_level_as_percent_of_HSE06's_gap": 37, "G₀W₀'s_level_above_its_valence_band_eV": 0.99, "as_percent_of_its_gap": 37, "steps": [{"from_charge": 2, "to_charge": 1, "G₀W₀'s_level_with_the_atoms_held_eV": 1.7, "r²SCAN's_relaxation_energy_eV": 0.49}, {"from_charge": 0, "to_charge": 1, "G₀W₀'s_level_with_the_atoms_held_eV": 0.17, "r²SCAN's_relaxation_energy_eV": 0.61}]}}}}, "HSE06": {"method": {"name": "HSE06 supercell at one k-point, with the atoms relaxed from where r²SCAN left them after a search in PBEsol, and corrected for its size, with r²SCAN's changes of energy in a larger supercell of 96 atoms", "program": "Our DFT code, after the semilocal runs in VASP 6.6.1, with our own scripts for the search, the relaxations and the size correction", "known_error": "As it's run here, against 18 measured levels of s and p elements on a site (13 in Si or Ge), this method was 0.08 eV off on average, or 9% of the gap (36% at worst), and mostly too high, where guessing mid-gap is 32% off. That passed our mark. The tests of the method as it's run here weren't blind: the calculation, and our rules for which values count, were refined after results on those cases had been seen, though nothing was fitted to them."}, "values": {"host_band_gap_eV": 2.4, "stable_charges": [2, 0], "further_charges_may_be_stable": true, "transition_levels": [{"charges": "+2/0", "above_valence_band_eV": 0.91, "below_conduction_band_eV": 1.49}]}}, "DD-RSH-CAM": {"method": {"name": "DD-RSH-CAM supercell at one k-point, with the atoms relaxed from where r²SCAN left them after a search in PBEsol, and corrected for its size, with r²SCAN's changes of energy in a larger supercell of 96 atoms", "program": "Our DFT code, after the semilocal runs in VASP 6.6.1, with our own scripts for the search, the relaxations and the size correction", "known_error": "As it's run here, against 16 measured levels of s and p elements on a site (13 in Si or Ge), this method was 0.10 eV off on average, or 10% of the gap (42% at worst), and mostly too high, where guessing mid-gap is 31% off. That passed our mark. It gave no value for 2 more. The tests of the method as it's run here weren't blind: the calculation, and our rules for which values count, were refined after results on those cases had been seen, though nothing was fitted to them."}, "values": {"host_band_gap_eV": 2.55, "stable_charges": [2, 0], "further_charges_may_be_stable": true, "transition_levels": [{"charges": "+2/0", "above_valence_band_eV": 0.97, "below_conduction_band_eV": 1.58}]}}}, "agreement": "The functionals r²SCAN, HSE06 and DD-RSH-CAM agree that this defect can turn positive (a donor level), and that it is stable at a charge of +2 and 0. A level counts here however deep it is, and needn't dope the crystal. Further charges may be stable in each. The one level that can be compared is (+2/0): r²SCAN, HSE06 and DD-RSH-CAM put it 38%, 38% and 38% of the way up their gaps, and differ by under 1% of the gap. These results aren't independent: the hybrids start from r²SCAN's structures and spins, or from each other's, and try no other charge, and r²SCAN takes HSE06's band edges.", "formation_energy_from_the_elements_in_mid_gap": {"about": "The guest comes from its element at 0 K, and any atom that it replaces returns to its own, so no compound limits their chemical potentials. The Fermi level is in the middle of HSE06's gap, and each method has its own lowest charge there. The elements have r²SCAN's structures and magnetic orders in each method, but for weak moments and moves worth under 0.05 eV, and any change that r²SCAN found in a larger supercell is added in each. Unless it's noted otherwise, the r²SCAN and rev-vdW-DF2 values are VASP's, shifted by our DFT code's difference from it on single points in r²SCAN. The HSE06 value comes from the same code and supercells as its levels, with no dispersion forces. The rev-vdW-DF2 value comes from single points in VASP on r²SCAN's structures and spins, at each charge within 0.5 eV of the lowest in r²SCAN. HSE06's and rev-vdW-DF2's formation energies haven't been checked against measurements.", "r²SCAN": {"program": "VASP, shifted towards our DFT code", "charge": 0, "energy_eV": -1.52}, "HSE06": {"program": "our DFT code", "charge": 0, "energy_eV": -1.33, "by_charge_with_fermi_level_at_valence_band_top_eV": {"+2": -3.16, "0": -1.33}}, "rev-vdW-DF2": {"program": "VASP, shifted towards our DFT code", "charge": 0, "energy_eV": -1.76}, "agreement": {"on_the_sign": "they agree", "spread_eV": 0.43, "spread_as_percent_of_the_mean_size": 28}}, "explaining_quantities": {"about": "These are for the first supercell, and the charges that came out stable, except those whose energy is only an estimate. Each functional relaxes from the last one's structure, and stops once it's predicted to gain under 8 meV more (16 in r²SCAN, after its first step), so distances may be a few hundredths of an Å off its own minimum, or still the last one's. One k-point can split bonds that should be equal, by as much as 6% for a soft centre in a narrow gap, and so a splitting of that size doesn't show a real distortion. A guest's move off its site may be false too. Orbitals are Kohn–Sham ones at the supercell's one k-point, which misses the band edges, and count from that functional's own valence-band top with no correction for the cell's charge, so they aren't transition levels. The nearest atoms needn't all be bonded.", "host_band_edges_on_r²SCAN's_structure_with_the_mean_potentials_aligned": {"r²SCAN": {"valence_band_top_eV": 0.0, "conduction_band_bottom_eV": 2.06}, "HSE06": {"valence_band_top_eV": -0.28, "conduction_band_bottom_eV": 2.12}}, "host_static_permittivity_in_r²SCAN_principal_values": [10.2, 10.2, 10.2], "r²SCAN": {"moments_and_shares": "within VASP's atomic spheres", "nearest_atoms_of_the_replaced_atom_Å": {"Al": [2.38, 2.38, 2.38], "In": [2.52]}, "by_charge": {"+2": {"nearest_atoms_Å": {"Al": [1.92, 1.95], "P": [3.35], "In": [3.35]}, "guest_off_its_site_Å": 0.84, "largest_move_of_a_host_atom_Å": 0.6, "the_cell's_moment_μB": 0, "highest_filled_orbital": {"eV": -0.52, "percent_on_the_guest": 0}, "lowest_empty_orbital": {"eV": 1.62, "percent_on_the_guest": 4}}, "0": {"nearest_atoms_Å": {"Al": [1.88, 1.88], "In": [2.99], "P": [3.19]}, "guest_off_its_site_Å": 1.25, "largest_move_of_a_host_atom_Å": 0.66, "the_cell's_moment_μB": 0, "highest_filled_orbital": {"eV": 0.11, "percent_on_the_guest": 3}, "lowest_empty_orbital": {"eV": 2.35, "percent_on_the_guest": 2}}}}, "HSE06": {"moments_and_shares": "Hirshfeld's and Voronoi's, in our DFT code", "nearest_atoms_of_the_replaced_atom_Å": {"Al": [2.38, 2.38, 2.38], "In": [2.52]}, "by_charge": {"+2": {"nearest_atoms_Å": {"Al": [1.92, 1.95], "P": [3.35, 3.35]}, "guest_off_its_site_Å": 0.85, "largest_move_of_a_host_atom_Å": 0.61, "the_cell's_moment_μB": 0, "highest_filled_orbital": {"eV": -0.56, "percent_on_the_guest": 0}, "lowest_empty_orbital": {"eV": 2.1, "percent_on_the_guest": 8}}, "0": {"nearest_atoms_Å": {"Al": [1.88, 1.88], "In": [2.99], "P": [3.19]}, "guest_off_its_site_Å": 1.26, "largest_move_of_a_host_atom_Å": 0.66, "the_cell's_moment_μB": 0, "highest_filled_orbital": {"eV": 0.09, "percent_on_the_guest": 4}, "lowest_empty_orbital": {"eV": 2.73, "percent_on_the_guest": 2}}}}, "DD-RSH-CAM": {"moments_and_shares": "Hirshfeld's and Voronoi's, in our DFT code", "nearest_atoms_of_the_replaced_atom_Å": {"Al": [2.38, 2.38, 2.38], "In": [2.52]}, "by_charge": {"+2": {"nearest_atoms_Å": {"Al": [1.91, 1.94], "P": [3.34, 3.35]}, "guest_off_its_site_Å": 0.85, "largest_move_of_a_host_atom_Å": 0.61, "the_cell's_moment_μB": 0, "highest_filled_orbital": {"eV": -0.56, "percent_on_the_guest": 0}, "lowest_empty_orbital": {"eV": 2.25, "percent_on_the_guest": 8}}, "0": {"nearest_atoms_Å": {"Al": [1.87, 1.87], "In": [2.98], "P": [3.19]}, "guest_off_its_site_Å": 1.25, "largest_move_of_a_host_atom_Å": 0.65, "the_cell's_moment_μB": 0, "highest_filled_orbital": {"eV": 0.1, "percent_on_the_guest": 4}, "lowest_empty_orbital": {"eV": 2.89, "percent_on_the_guest": 2}}}}}, "structure": {"host": {"relaxed_in": "r²SCAN", "relaxed_by": "our DFT code", "cell": {"a": 5.579}, "sites": [["In", "1a", 0, 0, 0], ["Al", "3c", 0, 0.5, 0.5], ["P", "4e", 0.261, 0.261, 0.261]], "starting_structure": "an ordered model of a disordered alloy, made by putting other elements into a structure from the Materials Project or the Crystallography Open Database and relaxing it with the learned potential PET-OMat"}, "defect_in_r²SCAN": {"supercell_vectors_Å": [[-5.579, -5.579, 5.579], [-5.579, 5.579, 5.579], [-5.579, 0.0, -11.159]], "the_16_nearest_atoms_from_the_guest_by_charge_Å": {"+2": [["Al", -1.22, 1.34, 0.63], ["Al", 1.36, -1.23, 0.64], ["P", 0.17, 2.78, 1.86], ["In", -1.52, -1.56, -2.55], ["P", -2.77, 0.11, 1.9], ["P", 0.12, -2.78, 1.89], ["P", 2.8, 0.16, 1.87], ["Al", 1.83, 1.77, -2.65], ["P", -2.63, 2.68, -0.82], ["In", -1.31, -1.33, 3.37], ["P", 2.71, -2.66, -0.78], ["Al", 1.5, 1.48, 3.35], ["P", 2.78, 2.75, -0.78], ["P", -2.75, -2.77, -0.8], ["Al", -4.1, -1.26, 0.48], ["Al", -1.24, -4.12, 0.47]], "0": [["Al", 0.34, -1.27, 1.35], ["Al", 0.32, 1.36, -1.26], ["In", -2.73, -0.87, -0.84], ["P", 1.51, 0.15, 2.8], ["P", 1.52, 2.82, 0.12], ["P", 1.52, -2.83, 0.07], ["P", 1.53, 0.11, -2.82], ["Al", -2.87, 1.24, 1.27], ["In", 2.98, -1.43, -1.45], ["Al", 2.96, 1.47, 1.46], ["P", -1.35, -2.56, -2.53], ["P", -1.25, 2.61, 2.61], ["P", -1.25, 2.65, -2.6], ["P", -1.16, -2.65, 2.67], ["Al", 0.03, -1.31, -4.03], ["Al", 0.04, -4.07, -1.32]]}}}, "notes": {"on all the methods": ["Charges from +2 to 0 were calculated, in a supercell of 48 atoms whose images lie 9.7 Å apart. There, at one mean-value k-point, away from Γ, VASP relaxed 52 defect structures with PBEsol, and then, with r²SCAN, the best at each charge that the defect held. A relaxation stops, often at its first step in the second functional, once it is predicted to gain under 4 meV more in the first or 8 meV in the second (16 after its first step), and that gain is counted. One that runs out of steps may have up to 50 meV left. The size correction (after Kumagai and Oba) uses a static permittivity of 10.2. Of the structures in PBEsol, 36 began from random distortions, at charges of +2, +1 and 0. Where PBEsol left other forms near the best there, the lowest few were relaxed in r²SCAN too. Last, three in PBEsol began from the best structure of a nearby charge. That stage found no clearly lower state that is counted. Since the first supercell's size can decide between close structures, one more of them, at a charge of +2, was relaxed in r²SCAN in a larger one too. No clearly lower state came of that.", "No run was made at a negative charge, since the search stops where PBEsol shows no level of the defect's own for more electrons, so such a state isn't ruled out.", "Only the nearest neighbours are listed, so longer bonds may be left out.", "Every value leaves out spin–orbit coupling, which in r²SCAN narrows the host's gap by 0.04 eV (2%).", "The host was relaxed with its symmetry kept. On a coarser k-mesh that both codes took, VASP's gap with the supercell's PAW files differs from our DFT code's in HSE06 by +0.001 eV (+0.1%), and in DD-RSH-CAM by +0.004 eV (+0.1%).", "DD-RSH-CAM's share of exact exchange comes from the electronic permittivity in r²SCAN, and wasn't made self-consistent. Fitted to the screening in the random-phase approximation on r²SCAN's bands, its inverse range is 1.23 Å⁻¹.", "The search can still miss a lower structure. In 91 settled defects of a random sample, twelve further random starting structures at each charge that they held lowered the least energy at some Fermi level by over 0.1 eV in 11, in r²SCAN's first supercell. The median of those falls was 0.4 eV (17% of the gap), and the largest 1.9 eV. Counting unstable charges too, 27 of 424 states fell by over 0.1 eV. This record's values include no such further random structures.", "To scale any error here, 0.1 eV is 4.2% of this crystal's gap in HSE06. The tests and other runs of ours that the methods' notes cite mostly used earlier builds of the programs."], "on r²SCAN": ["Aligned by the mean electrostatic potential, HSE06's valence-band top lies 0.28 eV below r²SCAN's, and its conduction-band bottom 0.06 eV above r²SCAN's, whose gap is 2.06 eV with the supercell's settings. Unless it is said below, a deep level stays put while those edges move, so its depth changes by that edge's shift.", "With r²SCAN, VASP also relaxed the states that are stable or nearly so in a larger supercell, of 96 atoms whose images lie 13.7 Å apart, and corrected them likewise. That changed their energies by +0.04 eV at +2, +0.04 eV at +1 and +0.04 eV at 0. The results include those changes, while the structures and the relaxation that follows a capture are the first cell's. Any other charge takes the change of the nearest one that was repeated. Counting from the valence-band top, the first cell alone gave (+2/0) at 0.90 eV.", "The level (+2/0) takes more than one electron at once (negative U), and there the charge +1 lies 0.13 eV higher.", "At a charge of +2, it has 2 Al at 1.92 to 1.95 Å, where P had 3 Al at 2.38 Å and 1 In at 2.52 Å (of which 1 In is now 3.35 Å away and 1 Al is now 3.68 Å away), and lies 0.8 Å off the site. At a charge of 0, it has 2 Al at 1.88 Å, where P had 3 Al at 2.38 Å and 1 In at 2.52 Å (of which 1 In is now 2.99 Å away and 1 Al is now 3.37 Å away), and lies 1.3 Å off the site.", "These energies put the crystal 12 meV per atom above its competing phases of other formulas, which is within the functional's error, so it is taken as level with them, which narrows the chemical potentials' range or fixes them.", "At a charge of +2 the defect can capture an electron from the conduction-band bottom, which frees 1.37 eV. The atoms then move, by 6.1 amu^½ Å in mass-weighted distance, and give 0.49 eV to phonons, so the emission peaks at 0.88 eV. Of that relaxation, 0.05 eV is the correction for the cell's size, mostly for the ions' polarisation beyond it. The motion and its forces are only those within the cell. By the forces that set off that motion, the phonons' mean energy is 18 meV, and so the Huang–Rhys factor is 27. That makes the band 0.22 eV wide at half its height in the cold, and 0.38 eV at 300 K. The two states' parabolas cross 0.40 eV up, which is the classical barrier to capture without light. Any error in HSE06's gap passes into these energies. This capture is at the level (+2/+1), 1.03 eV above the valence-band top and 1.37 eV below the conduction-band bottom. That isn't among the levels above, since the state at a charge of +1 misses being stable by 0.13 eV where it comes nearest. In that state, with one unpaired electron and 36% of the atoms' spin on one In, it has 2 Al at 1.91 Å, where P had 3 Al at 2.38 Å and 1 In at 2.52 Å (of which 1 In is now 3.06 Å away and 1 Al is now 3.48 Å away), and lies 1.0 Å off the site. Stiff modes rule the phonons' mean energy, so the Huang–Rhys factor is a lower bound. In our tests of an earlier version of this method in GaN, emission peaks were 0.15 to 0.9 eV too low, or 4 to 26% of its gap.", "F₂ is taken as no richer than at 1000 K and 1 bar, and all else is at 0 K.", "HSE06 often makes so wide a gap too narrow, by a few tenths of an eV or, in the widest, by over 2 eV, so levels may lie further from one edge or both than is given, and one just inside the true gap may be missed. The edges' error also passes into the formation energies of charged states, and of those with a shallow or localised carrier.", "The chemical potentials rest on energies at 0 K in r²SCAN, by our DFT code, of the elements, the host and any competing phases, each relaxed within its symmetry and searched for lower magnetic states in small cells. Those phases were picked from lists of known and predicted crystals by earlier calculations and learned potentials' estimates, so one may have been missed. Unmeasured cells that seem to be only the host with a little of the guest weren't counted."], "on HSE06": ["Our DFT code then relaxed the perfect cell and three of the defect's structures in HSE06, on the same lattice. The perfect cell's atoms moved by up to 0.01 Å, which gained 0.00 eV, and the defect's structures were given the same moves beforehand. The valence-band top and the gap of 2.40 eV are HSE06's by our DFT code for the crystal's own cell, whose atoms were relaxed likewise, but on a k-mesh and with its symmetry kept. That hardly changed the gap.", "At each structure's end our DFT code searched for a lower electronic state, with the net spin free. The atoms were held in that search, so it can miss a state that is lower only once they have moved. For the states that count it found none more than 0.03 eV lower.", "With r²SCAN, VASP also relaxed the states that are stable or nearly so in a larger supercell, of 96 atoms whose images lie 13.7 Å apart, and corrected them likewise. That changed their energies by +0.04 eV at +2, +0.04 eV at +1 and +0.04 eV at 0. HSE06 wasn't run in that cell, and its energies at those charges are given the same changes. Any other charge takes the change of the nearest one that was repeated.", "As the Fermi level rises through the gap, the defect's charge goes from +2 to 0. (+2/0) lies 0.91 eV above the valence-band top and 1.49 eV below the conduction-band bottom. It takes more than one electron at once (negative U), and there the charge +1 lies 0.19 eV higher. No negative state was found to be stable in the gap.", "Counting from the valence-band top, the study from r²SCAN's energies, in the same gap, has (+2/0) at 0.90 eV.", "At a charge of +2, it has 2 Al at 1.92 to 1.95 Å, where P had 3 Al at 2.38 Å and 1 In at 2.52 Å (of which 1 In is now 3.40 Å away and 1 Al is now 3.70 Å away), and lies 0.9 Å off the site. At a charge of 0, it has 2 Al at 1.88 Å, where P had 3 Al at 2.38 Å and 1 In at 2.52 Å (of which 1 In is now 2.99 Å away and 1 Al is now 3.36 Å away), and lies 1.3 Å off the site.", "The defect's own relaxation in HSE06 gained 0.01 eV at +2, 0.01 eV at +1 and 0.01 eV at 0.", "The following capture's numbers are only for information, and aren't settled, since one of its two states isn't counted as stable. At a charge of +2 the defect can capture an electron from the conduction-band bottom, which frees 1.30 eV. The atoms then move, by 6.4 amu^½ Å in mass-weighted distance, and give 0.48 eV to phonons, so the emission peaks at 0.82 eV. Of that relaxation, 0.04 eV is the correction for the cell's size, mostly for the ions' polarisation beyond it. The motion and its forces are only those within the cell. By the forces that set off that motion, the phonons' mean energy is 18 meV, and so the Huang–Rhys factor is 27. That makes the band 0.22 eV wide at half its height in the cold, and 0.38 eV at 300 K. The two states' parabolas cross 0.35 eV up, which is the classical barrier to capture without light. Any error in HSE06's gap passes into these energies. This capture is at the level (+2/+1), 1.10 eV above the valence-band top and 1.30 eV below the conduction-band bottom. That isn't among the levels above, since the state at a charge of +1 misses being stable by 0.19 eV where it comes nearest. In that state, with one unpaired electron and 49% of the atoms' spin on one In and one Al, it has 2 Al at 1.91 Å, where P had 3 Al at 2.38 Å and 1 In at 2.52 Å (of which 1 In is now 3.09 Å away and 1 Al is now 3.49 Å away), and lies 1.0 Å off the site.", "HSE06 often makes so wide a gap too narrow, by a few tenths of an eV or, in the widest, by over 2 eV, so levels may lie further from one edge or both than is given, and one just inside the true gap may be missed."], "on DD-RSH-CAM": ["Our DFT code then relaxed the perfect cell and three of the defect's structures in DD-RSH-CAM, on the same lattice. The perfect cell's atoms hardly moved. The valence-band top and the gap of 2.55 eV are DD-RSH-CAM's by our DFT code for the crystal's own cell, whose atoms were relaxed likewise, but on a k-mesh and with its symmetry kept. That hardly changed the gap. DD-RSH-CAM's share of exact exchange falls from 100% at short range to 13% at long range, which is the inverse of the crystal's electronic permittivity, and is half way between at 0.4 Å.", "At each structure's end our DFT code searched for a lower electronic state, with the net spin free. The atoms were held in that search, so it can miss a state that is lower only once they have moved. For the states that count it found none more than 0.03 eV lower.", "With r²SCAN, VASP also relaxed the states that are stable or nearly so in a larger supercell, of 96 atoms whose images lie 13.7 Å apart, and corrected them likewise. That changed their energies by +0.04 eV at +2, +0.04 eV at +1 and +0.04 eV at 0. DD-RSH-CAM wasn't run in that cell, and its energies at those charges are given the same changes. Any other charge takes the change of the nearest one that was repeated.", "As the Fermi level rises through the gap, the defect's charge goes from +2 to 0. (+2/0) lies 0.97 eV above the valence-band top and 1.58 eV below the conduction-band bottom. It takes more than one electron at once (negative U), and there the charge +1 lies 0.17 eV higher. No negative state was found to be stable in the gap.", "Counting from the valence-band top, the study from r²SCAN's energies, in HSE06's gap of 2.4 eV, has (+2/0) at 0.90 eV. That puts (+2/0) 1.51 eV below HSE06's conduction-band bottom.", "At a charge of +2, it has 2 Al at 1.91 to 1.94 Å, where P had 3 Al at 2.38 Å and 1 In at 2.52 Å (of which 1 In is now 3.39 Å away and 1 Al is now 3.69 Å away), and lies 0.9 Å off the site. At a charge of 0, it has 2 Al at 1.87 Å, where P had 3 Al at 2.38 Å and 1 In at 2.52 Å (of which 1 In is now 2.98 Å away and 1 Al is now 3.37 Å away), and lies 1.3 Å off the site.", "The defect's own relaxation in DD-RSH-CAM gained 0.01 eV at +2, 0.02 eV at +1 and 0.01 eV at 0.", "The following capture's numbers are only for information, and aren't settled, since one of its two states isn't counted as stable. At a charge of +2 the defect can capture an electron from the conduction-band bottom, which frees 1.41 eV. The atoms then move, by 6.3 amu^½ Å in mass-weighted distance, and give 0.49 eV to phonons, so the emission peaks at 0.91 eV. Of that relaxation, 0.04 eV is the correction for the cell's size, mostly for the ions' polarisation beyond it. The motion and its forces are only those within the cell. By the forces that set off that motion, the phonons' mean energy is 21 meV, and so the Huang–Rhys factor is 24. That makes the band 0.24 eV wide at half its height in the cold, and 0.39 eV at 300 K. The two states' parabolas cross 0.42 eV up, which is the classical barrier to capture without light. Any error in DD-RSH-CAM's gap passes into these energies. This capture is at the level (+2/+1), 1.14 eV above the valence-band top and 1.41 eV below the conduction-band bottom. That isn't among the levels above, since the state at a charge of +1 misses being stable by 0.17 eV where it comes nearest. In that state, with one unpaired electron and 49% of the atoms' spin on one In and one Al, it has 2 Al at 1.90 Å, where P had 3 Al at 2.38 Å and 1 In at 2.52 Å (of which 1 In is now 3.08 Å away and 1 Al is now 3.49 Å away), and lies 1.0 Å off the site."]}, "run_times": ["HSE06 single point, with a search for lower states, in our DFT code, 2 runs (48 atoms): 162 to 624 s each on 8 vCPUs (AMD EPYC, Intel Xeon).", "HSE06 relaxation, with a search for lower states, in our DFT code, 5 runs (48 atoms): 164 to 453 s each on 8 vCPUs (AMD EPYC, Intel Xeon).", "HSE06 band edges of the host in our DFT code, 2 runs (8 atoms): 8 s each on 16 vCPUs (AMD EPYC).", "HSE06 relaxation of the host's own cell in our DFT code (8 atoms): 13 s on 8 vCPUs (AMD EPYC).", "DD-RSH-CAM single point, with a search for lower states, in our DFT code, 2 runs (48 atoms): 214 to 630 s each on 8 vCPUs (AMD EPYC, Intel Xeon).", "DD-RSH-CAM relaxation, with a search for lower states, in our DFT code, 5 runs (48 atoms): 265 to 534 s each on 8 vCPUs (AMD EPYC, Intel Xeon).", "DD-RSH-CAM band edges of the host in our DFT code, 2 runs (8 atoms): 11 to 30 s each on 16 vCPUs (AMD EPYC).", "DD-RSH-CAM relaxation of the host's own cell in our DFT code (8 atoms): 36 s on 8 vCPUs (Intel Xeon).", "HSE06 single point of a reference in our DFT code, 2 runs (2 to 4 atoms): 5 to 20 s each on 8 vCPUs (AMD EPYC).", "r²SCAN single point, with a search for lower states, in our DFT code, 3 runs (48 atoms): 36 to 121 s each on 8 vCPUs (AMD EPYC, Intel Xeon).", "r²SCAN single point of a reference in our DFT code, 2 runs (2 to 4 atoms): 5 to 7 s each on 8 vCPUs (AMD EPYC, Intel Xeon).", "G₀W₀ of the host in our DFT code (8 atoms): 10 s on 16 vCPUs (AMD EPYC).", "G₀W₀ of a doped supercell in our DFT code, 2 runs (48 atoms): 34 to 44 s each on 16 vCPUs (AMD EPYC, Intel Xeon)."]}